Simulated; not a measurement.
{"formula": "BaCaF4", "space_group": "P4/mmm", "property": "relaxed structure and formation energy", "method": {"name": "r²SCAN", "program": "dft", "known_error": "On oxides and halides in our tests, it missed measured formation enthalpies by 0.07 eV per atom and volumes by 1% on average. Its competing phases and elements may have used one too. Put on one zero, their energies agreed within 0.13 meV per atom in nine of ten, but about one magnetic run in fifty ended in another state."}, "notes": ["A learned potential took the relaxation's first steps, and DFT finished it. No distortion of lower symmetry was looked for, except any that an order of spins or orbitals brings, so the crystal may be unstable against one.", "The hull is built from a list of measured and predicted phases of these elements, in the same method. Most of those were relaxed by a learned potential and then loosely by DFT, which in a few left the potential's cell as it was.", "The formation energy is relative to bcc Ba, fcc Ca and F₂ molecules.", "The gap of a halide in r²SCAN is typically 25 to 35% too narrow, by our tests."], "structure": {"cell": {"a": 4.072, "c": 5.965}, "sites": [["Ba", "1a", 0, 0, 0], ["Ca", "1d", 0.5, 0.5, 0.5], ["F", "4i", 0, 0.5, 0.2772]], "relaxed_in": "r²SCAN", "before_relaxation": {"source": "a calculated one from the Alexandria database", "space_group": "P4/mmm", "cell": {"a": 4.134, "c": 6.02}, "sites": [["Ba", "1a", 0, 0, 0], ["Ca", "1d", 0.5, 0.5, 0.5], ["F", "4i", 0, 0.5, 0.2763]]}}, "values": {"formation_energy_eV_per_atom": -4.151, "energy_above_hull_meV_per_atom": 63, "cohesive_energy_eV_per_atom": 5.42, "band_gap_eV": 6.78, "gap_is_direct": false, "least_direct_gap_eV": 7.06, "density_g_per_cm3": 4.25, "volume_Å3_per_atom": 16.48, "magnetic_order": "none", "dimensions_of_bonding": 3, "is_polar": false, "nearest_neighbours_Å": {"Ca–F": 2.43, "Ba–F": 2.62}, "neighbours": {"Ba": "8 F at 2.62 Å [BaF₈ cube]", "Ca": "8 F at 2.43 Å [CaF₈ cube]", "F": "2 Ca at 2.43 Å and 2 Ba at 2.62 Å"}, "lowest_mixture_of_other_formulas": [{"formula": "BaF2", "space_group": "Fm-3m", "share_of_atoms": 0.5, "formation_energy_eV_per_atom": -4.183, "structure_is_from": "the Materials Project"}, {"formula": "CaF2", "space_group": "Fm-3m", "share_of_atoms": 0.5, "formation_energy_eV_per_atom": -4.245, "structure_is_from": "the Materials Project"}], "energy_above_that_mixture_meV_per_atom": 63}, "notes_on_the_results": {"notes": ["Through its 8 F, Ba shares edges with 4 Ba and 8 Ca. Through its 8 F, Ca shares edges with 8 Ba and 4 Ca.", "Another structure of this formula, one built by analogy in space group Cmc2_1, lies 8 meV per atom above the crystal.", "No moments survive from a start with parallel spins.", "The band gap is indirect, from a point near k = (0.32, 0.32, 0.5) to Γ. The least direct gap lies at Γ. Here k is in the reciprocal axes of the conventional cell."]}, "run_times": {"relaxation_and_ground_state": ["The learned potential PET-MAD, first guess at the structure, which DFT may not use (6 atoms): 13 s on 4 vCPUs (AMD EPYC).", "r²SCAN single point, 2 runs (6 atoms): 6 s (96 k-points, spin-polarised) and 6 s (392 k-points) on 4 vCPUs.", "r²SCAN relaxation (6 atoms, 96 k-points, 4 steps): 4 s on 4 vCPUs (Intel Xeon).", "r²SCAN single point with band energies, 3 runs (6 atoms, 96 k-points): from 3 s (bands at 7 k-points) to 7 s (bands at 21 k-points) on 4 vCPUs, summing to 17 s.", "Together these used 3.1 vCPU-minutes."]}}